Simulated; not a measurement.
{"subject": "Diffusion of one Co adatom on two layers of pseudomorphic Al on Ru(0001)", "series": ["Adatoms on two layers of pseudomorphic Al on Ru(0001), in which the adatom changes", "Co adatoms on Ru(0001), with a pseudomorphic cap beneath them, in which the cap changes"], "substrate": "The cell has Al₃₂Ru₄₈ and one adatom, in 10.79 × 10.79 Å at 60°, and is 24.0 Å high. It was cut from the hcp crystal (a = 2.697 Å in r²SCAN+rVV10, and r²SCAN+rVV10's c/a of 1.577), with close-packed rows along x, and its lowest 32 atoms are held. The added element's arrangement is a chosen model, begun on the sites that continue the metal's own stacking, and wasn't compared with others, such as mixed, clustered or misfitted ones. The clean slab was relaxed in each semilocal method, also from one random shake, which found nothing lower by over 0.02 eV. No other reconstruction was tried, whatever the real face does.", "method": {"r²SCAN+rVV10": "Plane-wave PAW in the DFT code, with a cutoff of 510 eV (the middle of a smooth one), 3 × 3 k-points centred on Γ, Gaussian smearing of 0.15 eV extrapolated to zero, and a dipole correction. Spin is collinear, with a free moment. Each site and saddle is converged to 0.03 eV/Å on DFT's own forces, and each saddle's DFT curvature along its path is negative or nearly zero, unless a doubt says otherwise. Forces had an SCF tolerance of 1e-6 eV an atom, which is looser than the default. Each energy had the default, and the program's search for lower electronic states.", "PBEsol": "Converged in the same way at its own lattice constant (-0.2%), with a cutoff of 420 eV. r²SCAN+rVV10's points didn't give its barriers, so it had a search of its own, from those paths.", "RPBE": "Converged in the same way at its own lattice constant (+1.4%), with a cutoff of 420 eV. r²SCAN+rVV10's points didn't give its barriers, so it had a search of its own, from those paths.", "search": "The learned potential PET-OMat-S v1.0.0, corrected to this case's 38 r²SCAN+rVV10 points, proposed the structures. From 6 unlike places it found 1 site and traced 1 path between sites, and 1 exchange with one surface atom, of which DFT followed the lowest if it came within about 0.6 eV of the hops. Every energy here is DFT's, but which sites a saddle joins, and the stability of each point in other directions, rest on that corrected potential.", "left_out": "The energies have no zero-point or thermal part, and no spin–orbit coupling. The cell is neutral, and the surface has no defects but those named."}, "known_errors": ["No measurement on a strained, capped, alloyed or partly covered metal was compared. Against 87 measured barriers on flat faces, mostly of metals, r²SCAN+rVV10's median error is 26% (0.08 eV), more often too high than too low, which misses our mark of 20%. Between cases that share an adatom or a substrate and differ by over 0.1 eV, it has the right order in 169 of 186 pairs, with a mean error of 47% of the mean difference. The measurements have errors too, and those of different laboratories sometimes differ severalfold. On the 67 that all three have, the median errors are 25% in r²SCAN+rVV10, 26% in PBEsol and 19% in RPBE.", "Against 26 measured adsorption energies of metal atoms, nearly all on metals, r²SCAN+rVV10's median error is 26% (0.53 eV; always guessing the measured median gives 15%), and it binds too strongly in 21. That misses our mark of 10%.", "A harder search from other starts, begun on another potential, was made for 24 random cases of this sort. It changed none of 31 barriers by over 0.03 eV, and 2 more had a value in only one of the searches. Rearranged structures are only met by chance, and it met one over 0.1 eV below the usual search's lowest in 1 of those cases. In one its lowest site was 1.6 eV (20%) higher.", "In 15 random cases on flat metals, two more layers with a finer k-mesh and more vacuum changed barriers by a mean of 0.01 eV (2% of their mean size) and at most 0.03 eV, and adsorption energies by a mean of 0.04 eV (1% or less of their mean size) and at most 0.14 eV. In 1 case the larger cell gave no barrier. In one more the two cells' lowest sites were unlike structures, 2.8 eV apart.", "In 11 random cases on flat metals, a wider cell changed barriers by a mean of 0.01 eV (3% of their mean size) and at most 0.07 eV, and adsorption energies by a mean of 0.04 eV (1% of their mean size) and at most 0.11 eV. In one more the two cells' lowest sites were unlike structures, 1.1 eV apart."], "meanings": "An adsorption energy is from the clean slab and the free atom, and is negative where the atom binds. A barrier for hopping is the highest saddle on the lowest route that was found from the adatom's lowest site to a copy of it, less that site's energy. A structure counts as rearranged, and not as a site, if an atom of the slab has left its place, or if the adatom lies over 2 Å below where it would touch the slab from above (by covalent radii). In an exchange the adatom takes a surface atom's place, and that atom becomes the adatom. Its barrier also counts from the lowest site.", "doubts": ["Some of these results are doubtful; see the notes after them."], "energies_eV": {"barrier for hopping, in the easiest direction": {"r²SCAN+rVV10": 0.171}, "adsorption energy": {"r²SCAN+rVV10": -2.886}}, "not_found": ["PBEsol has no barrier for hopping in the easiest direction, as the starts that were followed sank or reacted on the learned potential. That is no proof that DFT has no site on the surface.", "RPBE has no barrier for hopping in the easiest direction, as the starts that were followed sank or reacted on the learned potential. That is no proof that DFT has no site on the surface.", "The energy after an exchange from the adatom's lowest site isn't given in r²SCAN+rVV10, as the whole top layer has slid in that structure, to a stacking that is about 2 eV lower with no adatom.", "The adsorption energy in the rearranged structure isn't given in r²SCAN+rVV10, as the whole top layer has slid in that structure, to a stacking that is about 2 eV lower with no adatom."], "rates_per_second": {"about": "At 25, 100, 250 and 400 °C, for crossing one copy of that saddle from the site that its barrier counts from, by transition-state theory with no tunnelling or recrossing. Every method takes r²SCAN+rVV10's prefactors, which treat the adatom alone, on a held slab, as a quantum harmonic oscillator. The prefactors haven't been checked against measurements, and an error of 0.1 eV in a barrier changes a rate 49-fold at 25 °C and 5.6-fold at 400 °C.", "hopping, in the easiest direction": {"prefactor": "3.9e12, 3.8e12, 3.8e12, 3.8e12 (from vibrations of 3.6, 3.8 and 5.4 THz at the site, and 3.8 and 5.2 THz across the saddle)", "note": "The barrier is under 3 kT from 400 °C in r²SCAN+rVV10. The motion is then no longer by separate hops, and the rate is only a scale.", "r²SCAN+rVV10": "5.0e9, 1.9e10, 8.6e10, 2.0e11"}, "exchange with a surface atom": {"prefactor": "3.9e12, 3.8e12, 3.8e12, 3.8e12 (assumed to be that for hopping in the easiest direction, so these rates may be tenfold off or more)", "note": "The barrier is under 3 kT from 25 °C in r²SCAN+rVV10. The motion is then no longer by separate hops, and the rate is only a scale.", "r²SCAN+rVV10": "3.9e12, 3.8e12, 3.8e12, 3.8e12"}}, "routes_in_r²SCAN+rVV10": {"barrier for hopping, in the easiest direction": "Routes of this height span the whole plane. On the corrected potential one of them has 1 move, of 2.7 Å, and advances by (2.7, 0.0) Å."}, "sites_and_saddles_in_r²SCAN+rVV10": {"lowest site": {"place": "an hcp hollow (above an atom of the second layer)", "nearest_neighbours_A": "2 Al at 2.34, 1 Al at 2.35", "height_over_the_clean_slab's_outermost_atom_A": 1.64, "most_displaced_atom_of_the_slab": "Al, by 0.09 Å", "adatom's_Hirshfeld_moment_muB": 1.78, "cell's_moment_muB": 1.28, "change_in_the_work_function_eV": -0.28, "atoms_around_the_adatom_A": "Co 0.00 0.00 0.00; Al -0.01 -1.60 -1.71; Al 1.39 0.84 -1.69; Al -1.41 0.84 -1.68; Al 2.68 -1.52 -1.57; Al -2.70 -1.52 -1.58; Al -0.01 3.15 -1.59; Al 0.00 0.03 -4.03"}, "saddle of the hop": {"energy_over_the_lowest_site_eV": 0.171, "place": "0.3 Å from an fcc hollow (above no atom of the second layer)", "nearest_neighbours_A": "1 Al at 2.33, 2 Al at 2.40", "height_over_the_clean_slab's_outermost_atom_A": 1.7, "most_displaced_atom_of_the_slab": "Al, by 0.22 Å", "adatom's_Hirshfeld_moment_muB": 1.85, "cell's_moment_muB": 1.54, "change_in_the_work_function_eV": -0.29, "adatom's_rough_share_of_the_motion_along_the_path": 0.65, "atoms_around_the_adatom_A": "Co 0.00 0.00 0.00; Al 0.00 1.42 -1.85; Al -1.36 -1.06 -1.67; Al 1.36 -1.06 -1.67; Al -2.67 1.30 -1.62; Al 2.67 1.30 -1.62; Al 0.00 -3.40 -1.71"}, "saddle of the exchange": {"energy_over_the_lowest_site_eV": 0.0, "nearest_neighbours_A": "2 Al at 2.33, 1 Al at 2.36", "height_over_the_clean_slab's_outermost_atom_A": 1.63, "most_displaced_atom_of_the_slab": "Al, by 0.10 Å", "adatom's_Hirshfeld_moment_muB": 1.77, "cell's_moment_muB": 1.27, "change_in_the_work_function_eV": -0.28, "adatom's_rough_share_of_the_motion_along_the_path": 0.36, "atoms_around_the_adatom_A": "Co 0.00 0.00 0.00; Al -0.08 -1.58 -1.71; Al 1.34 0.88 -1.70; Al -1.45 0.86 -1.65; Al 2.61 -1.48 -1.55; Al -2.76 -1.50 -1.59; Al -0.07 3.18 -1.60; Al -0.06 0.05 -4.03"}}, "clean_surface": {"work_function_eV": {"r²SCAN+rVV10": 4.02, "PBEsol": 3.97, "RPBE": 3.86}}, "free_atom": {"moment_muB": {"r²SCAN+rVV10": 3.0, "PBEsol": 3.0, "RPBE": 3.0}}, "notes_on_the_results": {"doubts": ["The search met a structure in which the whole top layer has slid to another stacking, and which is 2.08 eV lower in r²SCAN+rVV10. "]}, "run_times": ["r²SCAN+rVV10 relaxation of a bulk metal in the DFT code (2 atoms): 12 s on 8 vCPUs (AMD EPYC).", "r²SCAN+rVV10 relaxation of a clean slab (80 atoms): 360 s on 16 vCPUs (AMD EPYC).", "search for sites and paths on the learned potential PET-OMat-S v1.0.0 (81 atoms): 335 s on 8 vCPUs (AMD EPYC).", "r²SCAN+rVV10 single points that steer the search in the DFT code, 11 runs (81 atoms): 228 to 2,712 s each on 16 vCPUs (AMD EPYC, AMD EPYC 9755, Intel Xeon).", "search for sites and paths on the learned potential PET-OMat-S v1.0.0, corrected to the DFT points so far, 5 runs (81 atoms): 131 to 657 s each on 8 vCPUs (AMD EPYC, Intel Xeon).", "r²SCAN+rVV10 points that settle a minimum, and its search for lower states, in the DFT code, 3 runs (81 atoms): 487 to 1,428 s each on 16 vCPUs (AMD EPYC, Intel Xeon).", "r²SCAN+rVV10 points that settle a saddle, and its search for lower states, in the DFT code, 2 runs (81 atoms): 1,059 to 1,248 s each on 16 vCPUs (AMD EPYC, Intel Xeon).", "r²SCAN+rVV10 single point of a clean slab, with the search for lower states, in the DFT code (80 atoms): 885 s on 16 vCPUs (AMD EPYC 9755).", "r²SCAN+rVV10 states of a free atom in the DFT code (1 atoms): 152 s on 8 vCPUs (AMD EPYC).", "r²SCAN+rVV10 single points for the adatom's vibrations in the DFT code, 2 runs (81 atoms): 1,426 to 2,017 s each on 16 vCPUs (AMD EPYC 9755, Intel Xeon).", "PBEsol relaxation of a bulk metal in the DFT code (2 atoms): 8 s on 8 vCPUs (AMD EPYC).", "PBEsol relaxation of a clean slab, 2 runs (80 atoms): 20 to 156 s each on 16 vCPUs (AMD EPYC).", "PBEsol single point of a clean slab, with the search for lower states, in the DFT code (80 atoms): 329 s on 16 vCPUs (AMD EPYC).", "PBEsol states of a free atom in the DFT code (1 atoms): 26 s on 8 vCPUs (AMD EPYC).", "PBEsol points that settle a minimum, and its search for lower states, in the DFT code (81 atoms): 1,826 s on 16 vCPUs (Intel Xeon).", "PBEsol points that settle a saddle, and its search for lower states, in the DFT code, 2 runs (81 atoms): 270 to 1,286 s each on 16 vCPUs (AMD EPYC, Intel Xeon).", "RPBE relaxation of a bulk metal in the DFT code (2 atoms): 8 s on 8 vCPUs (AMD EPYC).", "RPBE relaxation of a clean slab, 2 runs (80 atoms): 16 to 174 s each on 16 vCPUs (AMD EPYC).", "RPBE single point of a clean slab, with the search for lower states, in the DFT code (80 atoms): 326 s on 16 vCPUs (AMD EPYC).", "RPBE states of a free atom in the DFT code (1 atoms): 30 s on 8 vCPUs (AMD EPYC).", "RPBE points that settle a minimum, and its search for lower states, in the DFT code (81 atoms): 990 s on 16 vCPUs (Intel Xeon).", "RPBE points that settle a saddle, and its search for lower states, in the DFT code, 2 runs (81 atoms): 382 to 795 s each on 16 vCPUs (Intel Xeon)."]}